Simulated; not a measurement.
{"formula": "Ni3Zn", "space_group": "Cmmm", "property": "optical response and colour of a metal", "method": {"name": "r²SCAN", "program": "dft", "known_error": "In our tests on 21 metals, its reflectance near 633 nm missed the measured one by 4 percentage points in the median, but by 19 to 28 in copper, TiN and AuAl₂, and in an earlier test by 38 in VN."}, "notes": ["The spectrum is that of independent particles, without local fields or spin–orbit coupling. The free electrons' damping isn't calculated, but taken as 0.1 eV. The transitions between bands are smeared by 0.1 eV, and their lifetimes, which would smooth peaks and dips, are left out.", "A reflectance is a flat surface's at normal incidence, and the colour is that of its mirror reflection in daylight. They and ε are means over polarisations. The film is free-standing and has that mean ε, and the sunlight is AM1.5G. The sphere is far smaller than the wavelength, and a value for a range is a mean over photon energy.", "These are the figures of the magnetic order that is given, and can change much with that order. The plasma energy and colour can be far off if the moments are false.", "The lowest plasmon is taken as the first energy at which ε₁ rises through zero with an ε₂ under 2, or under 5 if that zero is sharp.", "The remaining notes are on the crystal's structure and ground state.", "r²SCAN can give a metal moments that are too large, or that the real one lacks, and can choose the wrong order."], "values": {"unscreened_plasma_energy_of_free_electrons_eV": 5.86, "least_unscreened_plasma_energy_over_polarisations_eV": 5.17, "polarisation_of_plasmon_and_onset": "along c", "lowest_plasmon_eV": null, "interband_onset_eV": null, "reflectance_percent": {"450 nm": 59, "550 nm": 64, "633 nm": 66, "650 nm": 66}, "permittivity_at_633_nm": {"ε1": -11, "ε2": 19}, "interband_ε2": {"0.5 eV": 66, "0.75 eV": 47, "1 eV": 43, "1.25 eV": 32, "1.5 eV": 26, "2 eV": 19, "3 eV": 9.7, "5 eV": 8.1}, "plasmonic_quality_−ε1/ε2_at_633_nm": 0.56, "colour_CIELAB": {"L*": 84, "a*": 0, "b*": 4, "C*": 4}, "sunlight_absorbed_by_an_opaque_piece_percent": 31, "daylight_through_a_10_nm_film_percent": 24, "width_of_hyperbolic_range_eV": 0.0, "absorption_of_a_small_sphere_in_water_um2_per_um3": {"400 to 700 nm": 19, "700 to 1350 nm": 3.9}, "mean_interband_ε2_from_800_to_2500_nm": 41}, "structure": {"cell": {"a": 5.068, "b": 6.868, "c": 2.528}, "sites": [["Ni", "2a", 0, 0, 0], ["Ni", "4f", 0.25, 0.25, 0.5], ["Zn", "2b", 0.5, 0, 0]], "relaxed_in": "r²SCAN", "starting_structure": "a calculated one from the Alexandria database"}, "ground_state": {"method": "r²SCAN", "program": "dft", "energy_above_hull_meV_per_atom": 29, "magnetic_order": "ferromagnetic"}, "notes_on_the_results": {"notes": ["The free electrons' plasma energy is 5.86 eV (5.2 along a, 5.9 along b and 6.4 along c). The plasmon is given for light polarised along c, where the crystal conducts best. That polarisation's ε₁ first rises through zero at 4.08 eV, but with an ε₂ of 5.7 that is too damped to count as a plasmon. That polarisation has no plasmon up to 24 eV.", "Up to 8 eV, the mean ε₂ of the transitions between bands has a local peak of 8.8 at 5.3 eV. For light polarised along c, the ε₂ of the transitions between bands is already over 1 at 0.3 eV, the lowest energy that is looked at, so no onset is given.", "At 633 nm, depending on the polarisation, it reflects 68% along a, 64% along b and 65% along c, a contrast of 4 points.", "The absorption of a small sphere of it in water has no strong, clear peak between 0.5 and 5 eV, but rises to 58 μm² per μm³ by 5 eV. The sphere's plasmon needs ε₁ near −3.5 and a small ε₂.", "From 4.08 eV to 5.17 eV, ε₁ is negative for one polarisation and positive for another. But to count as hyperbolic it has to be larger in size than ε₂ in both, and no such range is 0.05 eV wide. Within that stretch it comes nearest at 4.39 eV, where ε is −1.7 + 6.7i along a, −0.17 + 6.6i along b and 1.6 + 6.1i along c.", "The remaining notes are on the crystal's structure and ground state.", "Another structure of this formula, one from the Materials Project in space group I4/mmm, lies 9 meV per atom below the crystal."]}, "run_times": {"this_property": ["r²SCAN single point with independent-particle optics (4 atoms, 4,800 k-points, 2,400-point k-mesh for the optics, 66 bands, k·p interpolation between the k-points, spin-polarised): 99 s on 16 vCPUs (Intel Xeon)."]}}